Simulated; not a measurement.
{"series": "Wet etching of Si(OSiH₃)₃–Cl, with 3 further water molecules", "what_changes": "the etchant", "about": "These values are gathered from the members' own records, and the series may have further members that aren't given here. A pair of members is compared in the methods that have both. The methods disagree on it if two put it in opposite orders, each by more than any stated margin, and it's otherwise too close to tell if one is within that margin. Signs are counted likewise. A percentage is null where the mean size is within the margin. Agreement between methods doesn't show that they're right.", "quantities": [{"quantity": "the free-energy barrier at 25 °C, in kJ/mol, as the largest rise from the separate reactants, their complex or an intermediate", "methods_and_checks": ["Each cluster is a free molecule, whose name gives the bond that breaks after a dash, or as atoms 1 and 2 of its SMILES, and one step's rate isn't a film's etch rate. The functionals' values are def2-TZVPD single points by PySCF 2.15.1, in SMD water unless another continuum is named, on B3LYP-D4's structures, which a learned potential proposed, and with B3LYP-D4's vibrations. Any CCSD(T) is Psi4 1.11's DLPNO, with MP2's correction to the basis limit and ωB97M-V's solvation. The separate reactants are the cluster alone, and the etchant with its waters, each at 1 mol/L but for water, which is pure. Every method's barrier is along the path whose top is the lowest found by ωB97M-V, though it may start from a minimum beside that path, and every method's highest free energy is on that same path, which needn't be the lowest by the other methods. These calculations missed their check against measurements. ωB97M-V's barriers are 13 kJ/mol (17%) off on average for molecules in water, and order 49 of 53 clearly different pairs rightly, but its differences are about as far off as the measured ones are large. Against films' etch rates it's 27 kJ/mol (30%) off for Si, Ge and their compounds, and 44 (54%) too low for metals' oxides. It orders only 24 of 35 clear pairs of films rightly, and wrongly makes nitride faster than silica in dilute HF, and Ge slower than Si in H₂O₂.", {"for": ["OH⁻", "H₃O⁺ (hydrolysis)", "water, helped by HF"], "about": "Water's own path also runs in such a bath, so a barrier above water's doesn't mean that this etchant slows the step."}, {"for": ["H₃O⁺ (hydrolysis)"], "about": "H₃O⁺ has to stay beside the bond, and one of its own few waters attacks, so its barrier is probably higher than in a bath. "}], "members": [{"member": "water", "note": "Direct.", "ωB97M-V": 46.3, "PBE0-D3(BJ)": 53.8, "r²SCAN-D4": 48.0, "LC-ωPBE-D3(BJ)": 50.4, "ωB97M-V in C-PCM": 47.7}, {"member": "OH⁻", "note": "Direct.", "ωB97M-V": 44.4, "PBE0-D3(BJ)": 55.3, "r²SCAN-D4": 45.1, "LC-ωPBE-D3(BJ)": 52.7, "ωB97M-V in C-PCM": 46.4}, {"member": "H₃O⁺ (hydrolysis)", "note": "Associative.", "PBE0-D3(BJ)": 82.5, "r²SCAN-D4": 79.0, "LC-ωPBE-D3(BJ)": 82.7, "ωB97M-V in C-PCM": 90.3}, {"member": "HF", "note": "Direct.", "ωB97M-V": 50.9, "PBE0-D3(BJ)": 58.3, "r²SCAN-D4": 49.9, "LC-ωPBE-D3(BJ)": 55.2, "ωB97M-V in C-PCM": 63.0}, {"member": "F⁻", "note": "Associative.", "ωB97M-V": 35.9, "PBE0-D3(BJ)": 47.8, "r²SCAN-D4": 35.7, "LC-ωPBE-D3(BJ)": 48.2, "ωB97M-V in C-PCM": 34.5}, {"member": "HF₂⁻", "note": "Associative.", "ωB97M-V": 49.0, "PBE0-D3(BJ)": 57.5, "r²SCAN-D4": 43.8, "LC-ωPBE-D3(BJ)": 59.5, "ωB97M-V in C-PCM": 47.5}, {"member": "water, helped by HF", "note": "Associative.", "ωB97M-V": 54.1, "PBE0-D3(BJ)": 62.6, "r²SCAN-D4": 56.9, "LC-ωPBE-D3(BJ)": 61.1, "ωB97M-V in C-PCM": 58.8}]}, {"quantity": "the path's highest free energy above the separate reactants at 25 °C, in kJ/mol", "methods_and_checks": ["Each cluster is a free molecule, whose name gives the bond that breaks after a dash, or as atoms 1 and 2 of its SMILES, and one step's rate isn't a film's etch rate. The functionals' values are def2-TZVPD single points by PySCF 2.15.1, in SMD water unless another continuum is named, on B3LYP-D4's structures, which a learned potential proposed, and with B3LYP-D4's vibrations. Any CCSD(T) is Psi4 1.11's DLPNO, with MP2's correction to the basis limit and ωB97M-V's solvation. The separate reactants are the cluster alone, and the etchant with its waters, each at 1 mol/L but for water, which is pure. Every method's barrier is along the path whose top is the lowest found by ωB97M-V, though it may start from a minimum beside that path, and every method's highest free energy is on that same path, which needn't be the lowest by the other methods. These calculations missed their check against measurements. ωB97M-V's barriers are 13 kJ/mol (17%) off on average for molecules in water, and order 49 of 53 clearly different pairs rightly, but its differences are about as far off as the measured ones are large. Against films' etch rates it's 27 kJ/mol (30%) off for Si, Ge and their compounds, and 44 (54%) too low for metals' oxides. It orders only 24 of 35 clear pairs of films rightly, and wrongly makes nitride faster than silica in dilute HF, and Ge slower than Si in H₂O₂.", {"for": ["OH⁻", "H₃O⁺ (hydrolysis)", "water, helped by HF"], "about": "Water's own path also runs in such a bath, so a barrier above water's doesn't mean that this etchant slows the step."}, {"for": ["H₃O⁺ (hydrolysis)"], "about": "H₃O⁺ has to stay beside the bond, and one of its own few waters attacks, so its barrier is probably higher than in a bath. "}], "members": [{"member": "water", "ωB97M-V": 46.3, "PBE0-D3(BJ)": 53.8, "r²SCAN-D4": 48.0, "LC-ωPBE-D3(BJ)": 50.4, "ωB97M-V in C-PCM": 47.7}, {"member": "OH⁻", "ωB97M-V": 44.4, "PBE0-D3(BJ)": 55.3, "r²SCAN-D4": 45.1, "LC-ωPBE-D3(BJ)": 52.7, "ωB97M-V in C-PCM": 46.4}, {"member": "H₃O⁺ (hydrolysis)", "PBE0-D3(BJ)": 82.5, "r²SCAN-D4": 79.0, "LC-ωPBE-D3(BJ)": 82.7, "ωB97M-V in C-PCM": 90.3}, {"member": "HF", "ωB97M-V": 50.9, "PBE0-D3(BJ)": 58.3, "r²SCAN-D4": 49.9, "LC-ωPBE-D3(BJ)": 55.2, "ωB97M-V in C-PCM": 63.0}, {"member": "F⁻", "ωB97M-V": 35.9, "PBE0-D3(BJ)": 47.8, "r²SCAN-D4": 35.7, "LC-ωPBE-D3(BJ)": 48.2, "ωB97M-V in C-PCM": 34.5}, {"member": "HF₂⁻", "ωB97M-V": 49.0, "PBE0-D3(BJ)": 57.5, "r²SCAN-D4": 43.8, "LC-ωPBE-D3(BJ)": 59.5, "ωB97M-V in C-PCM": 47.5}, {"member": "water, helped by HF", "ωB97M-V": 54.1, "PBE0-D3(BJ)": 62.6, "r²SCAN-D4": 56.9, "LC-ωPBE-D3(BJ)": 61.1, "ωB97M-V in C-PCM": 58.8}]}, {"quantity": "the free energy of the whole reaction with the neutral reagent, between separate molecules with no explicit water at 25 °C, in kJ/mol", "methods_and_checks": ["Each cluster is a free molecule, whose name gives the bond that breaks after a dash, or as atoms 1 and 2 of its SMILES, and one step's rate isn't a film's etch rate. The functionals' values are def2-TZVPD single points by PySCF 2.15.1, in SMD water unless another continuum is named, on B3LYP-D4's structures, which a learned potential proposed, and with B3LYP-D4's vibrations. Any CCSD(T) is Psi4 1.11's DLPNO, with MP2's correction to the basis limit and ωB97M-V's solvation. The separate reactants are the cluster alone, and the etchant with its waters, each at 1 mol/L but for water, which is pure.", "Against eight measured equilibria, ωB97M-V's net reactions are 28 kJ/mol (109%) too favourable for the four in which HF replaces a borate's OH, and 6 (47%) off on average for the rest.", {"for": ["HF"], "about": "Against the NBS tables (Wagman et al., J. Phys. Chem. Ref. Data 11, Suppl. 2, 1982), ωB97M-V in SMD hydrates a lone HF 14 kJ/mol (43%) too weakly, and a water 4 kJ/mol (16%) too strongly, which by itself makes the side with HF too high."}], "members": [{"member": "water", "ωB97M-V": -9.4, "PBE0-D3(BJ)": -4.8, "r²SCAN-D4": -9.9, "LC-ωPBE-D3(BJ)": -7.4, "CCSD(T)": -8.7, "ωB97M-V in C-PCM": -14.8}, {"member": "HF", "ωB97M-V": -41.6, "PBE0-D3(BJ)": -35.3, "r²SCAN-D4": -44.4, "LC-ωPBE-D3(BJ)": -37.8, "CCSD(T)": -42.4, "ωB97M-V in C-PCM": -45.1}], "agreement": {"margin": 4.0, "all methods": {"on_each_member's_sign": {"agree": 2, "disagree": 0}, "on_each_pair's_order": {"agree": 1, "disagree": 0}}, "PBE0-D3(BJ) against ωB97M-V": {"on_each_member's_sign": {"agree": 2, "disagree": 0}, "on_each_pair's_order": {"agree": 1, "disagree": 0}, "mean_difference": 5.45, "mean_absolute_difference_as_percent_of_the_mean_size": 21.4, "mean_absolute_difference_in_changes_between_members_as_percent_of_their_mean_size": 5.3}, "r²SCAN-D4 against ωB97M-V": {"on_each_member's_sign": {"agree": 2, "disagree": 0}, "on_each_pair's_order": {"agree": 1, "disagree": 0}, "mean_difference": -1.65, "mean_absolute_difference_as_percent_of_the_mean_size": 6.5, "mean_absolute_difference_in_changes_between_members_as_percent_of_their_mean_size": 7.1}, "LC-ωPBE-D3(BJ) against ωB97M-V": {"on_each_member's_sign": {"agree": 2, "disagree": 0}, "on_each_pair's_order": {"agree": 1, "disagree": 0}, "mean_difference": 2.9, "mean_absolute_difference_as_percent_of_the_mean_size": 11.4, "mean_absolute_difference_in_changes_between_members_as_percent_of_their_mean_size": 5.6}, "CCSD(T) against ωB97M-V": {"on_each_member's_sign": {"agree": 2, "disagree": 0}, "on_each_pair's_order": {"agree": 1, "disagree": 0}, "mean_difference": -0.05, "mean_absolute_difference_as_percent_of_the_mean_size": 2.9, "mean_absolute_difference_in_changes_between_members_as_percent_of_their_mean_size": 4.7}, "ωB97M-V in C-PCM against ωB97M-V": {"on_each_member's_sign": {"agree": 2, "disagree": 0}, "on_each_pair's_order": {"agree": 1, "disagree": 0}, "mean_difference": -4.45, "mean_absolute_difference_as_percent_of_the_mean_size": 17.5, "mean_absolute_difference_in_changes_between_members_as_percent_of_their_mean_size": 5.9}}}]}